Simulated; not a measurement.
{"formula": "Ga2Te5", "space_group": "Cmc2_1", "property": "point defect", "of": {"defect": "As on Te's site", "site": ["Te", "4a", 0, 0.239, 0.2692]}, "method": {"name": "DD-RSH-CAM supercell at one k-point, with the atoms held where r²SCAN+rVV10 left them after a search in PBEsol, and corrected for its size", "program": "VASP 6.6.1, with our DFT code for the band gap and the permittivities, and pydefect 0.10.1 for the correction", "known_error": "Four deep acceptors' levels were 0.4 to 1.2 eV deeper than measured."}, "notes": ["Charges from +1 to −1 were calculated, in a supercell of 56 atoms whose images lie 10.2 Å apart. There, at one mean-value k-point, away from Γ, VASP relaxed eleven defect structures with PBEsol, and then, with r²SCAN+rVV10, the best at each charge that the defect held. A relaxation stops, often at its first step in the second functional, once it is predicted to gain under 4 meV more in the first or 8 meV in the second, and that gain is counted. One that runs out of steps may have up to 50 meV left. The size correction (after Kumagai and Oba) uses a static permittivity of 13 to 92 by axis. Of three sites it is on the one that is lowest at a charge of −1, by 0.01 and 0.11 eV in PBEsol. Its other charges were started only there, and on another site its levels may differ. Of the five sites that Te has, only three were calculated.", "Only the nearest neighbours are listed, so longer bonds may be left out.", "The remaining notes are on the crystal's structure and ground state.", "Without spin–orbit coupling, a narrow gap in r²SCAN+rVV10 of a compound of Sb, Te, Hg or Tl can be too wide as well as too narrow."], "caution": "Some of these results are doubtful; see the notes after them.", "values": {"host_band_gap_eV": 1.28, "stable_charges": [1, -1], "further_charges_may_be_stable": true, "transition_levels": [{"charges": "+1/-1", "above_valence_band_eV": 0.14, "below_conduction_band_eV": 1.14}]}, "structure": {"cell": {"a": 4.163, "b": 16.073, "c": 13.551}, "sites": [["Ga", "4a", 0, 0.0042, 0], ["Ga", "4a", 0, 0.3868, 0.343], ["Te", "4a", 0, 0.014, 0.802], ["Te", "4a", 0, 0.1442, 0.5707], ["Te", "4a", 0, 0.239, 0.2692], ["Te", "4a", 0, 0.3083, 0.9193], ["Te", "4a", 0, 0.3969, 0.5416]], "relaxed_in": "r²SCAN+rVV10", "starting_structure": "a guess, made by putting other elements into another crystal's structure, and relaxing or resizing it with learned potentials"}, "ground_state": {"method": "r²SCAN+rVV10", "program": "our DFT code", "energy_above_hull_meV_per_atom": 8, "magnetic_order": "none"}, "notes_on_the_results": {"notes": ["VASP then ran DD-RSH-CAM on three of the defect's structures and on the perfect cell, with the atoms held. Those are the states that were stable in r²SCAN or might become so, and the hybrid hasn't tested any other charge. The valence-band top is the perfect cell's highest level, moved by r²SCAN's step from its k-point to the true top, and the gap of 1.3 eV is DD-RSH-CAM's by our DFT code. These values leave out spin–orbit coupling, which narrows the ground state's gap by 0.06 eV. DD-RSH-CAM's share of exact exchange falls from 100% at short range to 8% at long range, which is the inverse of the crystal's electronic permittivity, and is half way between at 0.4 Å.", "As the Fermi level rises through the gap, the defect's charge goes from +1 to −1. (+1/−1) lies 0.14 eV above the valence-band top and 1.14 eV below the conduction-band bottom. It takes more than one electron at once (negative U), and there the charge 0 lies 0.13 eV higher by a hydrogen-like estimate.", "Counting from the valence-band top, the study from r²SCAN+rVV10's energies, in HSE06's gap of 1.2 eV, has (0/−1) shallow, about 0.011 eV from the valence-band top by a hydrogen-like model.", "At a charge of −1, it has 1 Ga at 2.43 Å and 2 Te at 2.70 Å, where Te had 1 Ga at 2.58 Å and 2 Te at 3.01 Å. At a charge of +1, it has 1 Ga at 2.45 Å and 2 Te at 2.74 to 2.77 Å, where Te had 1 Ga at 2.58 Å and 2 Te at 3.01 Å (of which 1 Te is now 3.79 Å away), and lies 0.8 Å off the site.", "In DD-RSH-CAM some of the charge is in a band at a charge of 0, so that state is left out.", "At a charge of +1 at least one starting structure didn't settle, or rearranged the whole cell, and is left out.", "These further numbers aren't settled. A state at a charge of 0 isn't counted, since some of the charge is in a band. If it is counted, then by DD-RSH-CAM's own states, at +1, 0 and −1, (+1/0) lies 0.08 eV above the valence-band top, and (0/−1) lies 0.20 eV above the valence-band top. The energy of so spread a hole depends on the cell. At its one k-point, the perfect crystal's highest filled level lies 0.05 eV below the valence-band top, and the hole gains up to 0.12 eV by exchange with itself.", "A charge of 0 came out stable in r²SCAN, and here its energy is only an estimate, so the level that skips it may be false.", "The remaining notes are on the crystal's structure and ground state.", "The crystal lies 8 meV per atom above another structure of this formula, one from the Materials Project in space group I4/m."]}, "run_times": {"this_property": ["Our DFT code, r²SCAN DFPT permittivity and Born charges with their ground state (14 atoms, 81 k-points, 144-point k-mesh for the density and further k-points of its own for the field's response): 1.8 min on 16 vCPUs (AMD EPYC).", "Our DFT code, RPA@r²SCAN dielectric matrix at one q-point with its ground state (14 atoms, 3 k-points, 1,891 empty bands, 150 eV screening cutoff): 1.9 min on 16 vCPUs (AMD EPYC).", "Our DFT code, DD-RSH-CAM single point (14 atoms, 40 k-points): 3.8 min on 32 vCPUs (Intel Xeon).", "Our DFT code, DD-RSH-CAM's screened stand-in single point with band energies (14 atoms, 40 k-points, bands at 5 k-points): 7.0 min on 32 vCPUs (Intel Xeon).", "Our DFT code, r²SCAN single point, 2 runs (14 atoms): 18 s (24 k-points) and 36 s (96 k-points) on 4 vCPUs (AMD EPYC).", "Our DFT code, r²SCAN single point with band energies, 2 runs (14 atoms, 24 k-points): 16 s (bands at 34 k-points) and 19 s (bands at 52 k-points) on 16 vCPUs (AMD EPYC).", "Our DFT code, HSE06 single point with band energies (14 atoms, 40 k-points, bands at 5 k-points): 3.9 min on 32 vCPUs (AMD EPYC).", "Our DFT code, r²SCAN single point with band energies (14 atoms, 81 k-points, bands at 4 k-points): 33 s on 4 vCPUs (AMD EPYC).", "Our DFT code, r²SCAN DFPT Γ-point phonons, permittivity and Born charges with their ground state (14 atoms, 81 k-points, 144-point k-mesh for the density and further k-points of its own for the field's response): 4.2 min on 16 vCPUs (AMD EPYC).", "pydefect, finite-size charge corrections, 12 runs: 2 to 4 s each on 4 vCPUs, summing to 40 s.", "Its runs, timed or not, include those on the perfect crystal, and the semilocal search for the defect's structures."]}}